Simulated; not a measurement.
{"formula": "HgTe", "space_group": "F-43m", "property": "the optical frequencies, with the atoms that move in each", "method": {"name": "lattice dynamics at Γ, starting from the crystal as relaxed in optB88-vdW", "program": "VASP 6.6.1", "run_in": "optB88-vdW", "as_run": ["VASP calculated the vibrations at Γ from displacements in optB88-vdW, for the relaxed crystal."], "in_general": "The harmonic frequencies at the zone centre of the primitive cell are calculated in the ground state's own method and magnetic order, for a metal or an insulator. They leave out the longitudinal shift, anharmonicity and the rest of the zone, so they can't show that a crystal is stable. Against 15 or more crystals' measurements, r²SCAN's and HSE06's highest frequency was typically 2 or 3% off, more if soft. Our DFT code gives the force constants, or VASP the forces on displaced atoms, from which our own scripts take them. The scripts impose the crystal's symmetry and the acoustic sum rule, and find the modes."}, "notes": ["VASP calculated the vibrations at Γ from displacements in optB88-vdW, for the relaxed crystal."], "values": {"lowest_optical_vibration_at_Γ_in_cm⁻¹": 100, "highest_vibration_at_Γ_without_the_longitudinal_shift_in_cm⁻¹": 100}, "structure": {"cell": {"a": 6.631}, "sites": [["Hg", "4a", 0, 0, 0], ["Te", "4c", 0.25, 0.25, 0.25]], "relaxed_in": "optB88-vdW", "starting_structure": "a measured one from the Crystallography Open Database"}, "notes_on_the_results": {"notes": ["Optical vibrations at Γ in cm⁻¹: 100 (×3). Its kinetic energy is 61% Te and 39% Hg.", "Each element's frequency in cm⁻¹, if one of its atoms moved in every primitive cell, all in step, with the other atoms held, as a root mean square over sites and directions: Hg 62 and Te 78. The root mean square of all the frequencies at Γ, with the three acoustic ones as zero, is 70 cm⁻¹."]}, "run_times": {"this_calculation": ["VASP, optB88-vdW forces in one displaced cell for Γ phonons, 2 runs (2 atoms, 14×14×14 k-mesh): 1.8 to 2.0 min each on 16 vCPUs."]}}